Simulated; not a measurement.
{"formula": "Ca2Cu(AsO4)2·2H2O", "space_group": "P2_1/c", "property": "a calculation that gave no result", "of": {"calculation": "magnetocrystalline anisotropy", "settings": {"functional": "r2SCAN", "self-consistent": false}}, "method": {"name": "magnetocrystalline anisotropy, for the crystal as relaxed in r²SCAN+U (U = 3 eV on Cu)", "program": "dft"}, "notes": ["The remaining notes are on the crystal's structure and ground state.", "In our tests on ten oxides and oxychlorides of divalent Cu, the gap in r²SCAN with a U missed measured ones by 0.4 eV on average, and was from 1.0 too narrow to 0.4 too wide.", "r²SCAN+U can choose the wrong magnetic order, or give one to a crystal that really has none."], "caution": "The crystal's structure or ground state is in some doubt; see the notes after the results.", "structure": {"cell": {"a": 5.88, "b": 12.785, "c": 5.739, "beta": 110}, "sites": [["Ca", "4e", 0.4352, 0.1226, 0.7885], ["Cu", "2a", 0, 0, 0], ["H", "4e", 0.0881, 0.206, 0.0132], ["H", "4e", 0.2863, 0.1436, 0.2161], ["As", "4e", 0.2288, 0.6217, 0.0446], ["O", "4e", 0.0447, 0.1761, 0.5223], ["O", "4e", 0.1754, 0.136, 0.0443], ["O", "4e", 0.2402, 0.5378, 0.8156], ["O", "4e", 0.3055, 0.5541, 0.3134], ["O", "4e", 0.4527, 0.7063, 0.0487]], "relaxed_in": "r²SCAN+U (U = 3 eV on Cu)", "starting_structure": "a measured one from the Crystallography Open Database"}, "ground_state": {"method": "r²SCAN+U", "program": "dft", "energy_above_hull_meV_per_atom": 0, "magnetic_order": "ferromagnetic", "kind_of_order_is_decided_in_this_method": false}, "notes_on_the_results": {"notes": ["The anisotropy is not settled, since second variation couldn't be solved, and self-consistent runs alone aren't made for an order of so low a symmetry. The finest k-mesh has 24 points, with a smearing of 0.05 eV.", "The remaining notes are on the crystal's structure and ground state.", "The magnetic order is undecided, since the lowest states are too close to rank with confidence."]}, "run_times": {"this_calculation": ["r²SCAN single point with force-theorem magnetic anisotropy, stopped by an error (38 atoms, 24 k-points, spin-polarised): 61 s on 16 vCPUs (AMD EPYC).", "r²SCAN single point (38 atoms, 24 k-points, spin-polarised): 30 s on 16 vCPUs (AMD EPYC).", "pymatgen, Ewald sums of magnetic dipoles: 2 s on 4 vCPUs (AMD EPYC).", "Together these used 24 vCPU-minutes."]}}